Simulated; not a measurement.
{"material": "amorphous Al₀.₈Nb₀.₂O₁.₇ on 4H-SiC", "family": "amorphous insulators on GaN and silicon carbide", "design": {"channel": "4H-SiC", "host": "Al", "guest": "Nb", "share": 0.2, "nitrogen": 0}, "what": "one cell of amorphous Al₀.₈Nb₀.₂O₁.₇", "formula": "Al35Nb9O75", "method": "Quenched from the melt with the learned potential PET-MAD, which also gave the vibrations, and relaxed with its cell in r²SCAN (our DFT code). The gap with vibrations is from one snapshot, so its difference from the gap at rest is noisy. A gap is at Γ. It passes over one filled level for every 20 anions, and up to as many empty ones that are spread over fewer than ten atoms. Our DFT code is version 0.2.0, and VASP is version 6.6.1, in our patched build r10. PET-MAD gives forces in two ways, as the gradient of its energy and by a quicker direct prediction, which needn't agree with it. This cell was quenched with the gradient, and the glasses in the method's own check against measurements with the direct forces. The optical permittivity is from r²SCAN in VASP.", "check_against_measurements": {"summary": "Barriers for holes were compared with 18 photoemission values from three groups, mostly of simple oxides on GaN. A change of insulator within one group's values was 0.63 eV off, against 1.03 eV for predicting no change, but among the metal oxides alone it was hardly better than predicting no change. Barriers for electrons failed the same check (1.6 eV off, no better than no change), and oxynitrides, the interface's own dipole and the other properties are unchecked.", "properties": {"barrier for holes": {"bar": "missed, with an error in a change of 0.63 eV, where 0.5 was allowed and predicting no change gives 1.03", "least_change_taken_as_resolved": "0.65 eV"}}, "failed": {"barrier for electrons": "an error in a change of 1.63 eV, against a bar of 0.50 and 1.60 for predicting no change"}}, "known_limit": "Against 12 measured cases on GaN and SiC, ten of this method's conduction edges were within about 0.8 eV, as often high as low. MgO's was about 3 eV too low, and that of an oxide of Al and Ti 1.5 eV too high. So a change in the barrier for electrons between insulators was no better than predicting none.", "caveats": ["By our own rule, a cell is partly crystallised if its cations' strongest Bragg peak is over half a perfect crystal's. Glassy ones have 0.15 to 0.4 of it, and some lie between.", "The hybrid's gaps of these glasses can miss those of real films by about 2 eV either way. Silica's is 9.9 eV against a measured 8.9 (Afanas'ev and Stesmans, 2000), and MgO's barriers on GaN are 2.3 eV for holes and 0.1 for electrons, against a measured 1.2 and 2.8 (Supardan and colleagues, 2019)."], "quench_ps": 14.4, "partly_crystallised": false, "density_g_cm3": 2.934, "optical_permittivity_zz": 2.731, "gap_ev": {"r2scan": 4.249, "hse06": 5.421, "dielectric_dependent_pbe0": 7.356, "dielectric_dependent_pbe0_with_vibrations": 6.859}, "cations": {"Al": {"anions_around": 4.486, "median_bond_angstrom": 1.8}, "Nb": {"anions_around": 5.0, "median_bond_angstrom": 1.885}}, "largest_force_left_ev_angstrom": 0.05, "structure_from_learned_potential": {"lattice_angstrom": [[12.023, 0.0, 0.0], [0.0, 12.023, 0.0], [0.0, 0.0, 12.023]], "sites_fractional": [["O", 0.6456, 0.2781, 0.8874], ["O", 0.8451, 0.4442, 0.8381], ["O", 0.4975, 0.8785, 0.7701], ["O", 0.6243, 0.5016, 0.4908], ["O", 0.8279, 0.3526, 0.0303], ["O", 0.7685, 0.0119, 0.2398], ["O", 0.2495, 0.3823, 0.8723], ["Nb", 0.1232, 0.2157, 0.622], ["O", 0.6584, 0.5061, 0.9101], ["O", 0.2133, 0.3348, 0.6405], ["O", 0.288, 0.5454, 0.7049], ["O", 0.5865, 0.5738, 0.2837], ["O", 0.164, 0.1649, 0.8116], ["O", 0.6401, 0.9749, 0.4235], ["Al", 0.2105, 0.4354, 0.7453], ["O", 0.2395, 0.5192, 0.0806], ["Al", 0.4243, 0.5872, 0.7587], ["Al", 0.6134, 0.4415, 0.6239], ["O", 0.9973, 0.8075, 0.9271], ["Nb", 0.0393, 0.067, 0.1201], ["O", 0.8528, 0.8923, 0.4238], ["Al", 0.5082, 0.5086, 0.3993], ["Nb", 0.3803, 0.2674, 0.3829], ["Al", 0.3723, 0.0615, 0.5946], ["Al", 0.7367, 0.3829, 0.9262], ["O", 0.138, 0.1218, 0.2261], ["Al", 0.78, 0.0052, 0.3881], ["O", 0.9846, 0.2052, 0.6961], ["O", 0.4181, 0.8732, 0.0587], ["Al", 0.0417, 0.8219, 0.0667], ["Al", 0.0601, 0.6084, 0.4252], ["Al", 0.7535, 0.5546, 0.8008], ["O", 0.6512, 0.8766, 0.0959], ["O", 0.3278, 0.9531, 0.6931], ["Nb", 0.5091, 0.92, 0.3809], ["O", 0.7828, 0.6398, 0.4168], ["Al", 0.7976, 0.0113, 0.8668], ["O", 0.366, 0.5582, 0.4639], ["O", 0.6254, 0.2945, 0.6597], ["O", 0.9375, 0.9128, 0.125], ["Al", 0.4394, 0.0061, 0.8158], ["O", 0.1073, 0.9425, 0.7567], ["Al", 0.0307, 0.5834, 0.6436], ["O", 0.8166, 0.1329, 0.4474], ["O", 0.3742, 0.2213, 0.2304], ["Al", 0.5275, 0.5673, 0.9559], ["O", 0.7381, 0.1036, 0.765], ["O", 0.0013, 0.7209, 0.3672], ["O", 0.7385, 0.2585, 0.2064], ["Al", 0.1805, 0.2661, 0.9332], ["Al", 0.4557, 0.1056, 0.1742], ["O", 0.3892, 0.1522, 0.4832], ["Al", 0.0015, 0.932, 0.8434], ["Al", 0.5245, 0.8013, 0.1247], ["O", 0.0345, 0.3069, 0.902], ["O", 0.309, 0.0012, 0.8886], ["O", 0.9609, 0.6713, 0.728], ["O", 0.4657, 0.11, 0.7049], ["Al", 0.4171, 0.8451, 0.6526], ["O", 0.129, 0.15, 0.0205], ["O", 0.2693, 0.2997, 0.0499], ["Al", 0.7482, 0.1262, 0.1427], ["Al", 0.491, 0.5443, 0.1724], ["O", 0.5162, 0.8056, 0.2765], ["O", 0.8685, 0.8967, 0.7923], ["O", 0.1515, 0.9232, 0.0618], ["O", 0.0326, 0.5365, 0.9651], ["Al", 0.278, 0.4998, 0.3542], ["Al", 0.7259, 0.6201, 0.2826], ["O", 0.1481, 0.6228, 0.5515], ["O", 0.26, 0.3576, 0.3965], ["O", 0.9143, 0.1461, 0.1359], ["O", 0.9275, 0.301, 0.3115], ["O", 0.68, 0.9148, 0.8858], ["Nb", 0.6376, 0.7905, 0.7928], ["O", 0.9488, 0.0616, 0.8952], ["Al", 0.9009, 0.754, 0.823], ["O", 0.148, 0.5493, 0.3239], ["Al", 0.2987, 0.9511, 0.0281], ["O", 0.5879, 0.097, 0.1211], ["O", 0.0671, 0.4741, 0.7399], ["Nb", 0.8969, 0.2622, 0.4514], ["O", 0.3927, 0.5443, 0.8982], ["O", 0.785, 0.7543, 0.2415], ["O", 0.7705, 0.6924, 0.8468], ["Nb", 0.091, 0.5457, 0.1087], ["O", 0.5032, 0.4875, 0.6962], ["Al", 0.0128, 0.1778, 0.8357], ["O", 0.7382, 0.5245, 0.6603], ["O", 0.5293, 0.6587, 0.0817], ["Al", 0.2937, 0.6141, 0.578], ["O", 0.7573, 0.0615, 0.0058], ["Al", 0.62, 0.0014, 0.0037], ["O", 0.0524, 0.2365, 0.487], ["O", 0.3879, 0.707, 0.6458], ["O", 0.9533, 0.5483, 0.5228], ["O", 0.4974, 0.3571, 0.4036], ["O", 0.6618, 0.7897, 0.651], ["O", 0.5376, 0.0731, 0.8996], ["O", 0.4754, 0.4553, 0.0577], ["Al", 0.9891, 0.4421, 0.8642], ["Al", 0.3322, 0.4399, 0.9937], ["Al", 0.8675, 0.7608, 0.3776], ["Al", 0.7875, 0.8834, 0.1668], ["O", 0.3956, 0.5036, 0.2711], ["Al", 0.2188, 0.0252, 0.7685], ["O", 0.3344, 0.0734, 0.0997], ["O", 0.2239, 0.0971, 0.6176], ["Nb", 0.6109, 0.1868, 0.769], ["O", 0.7877, 0.5049, 0.2174], ["O", 0.0632, 0.6964, 0.1302], ["O", 0.5394, 0.6694, 0.8338], ["Nb", 0.848, 0.3693, 0.1818], ["Al", 0.2476, 0.1855, 0.1391], ["O", 0.0036, 0.4285, 0.1622], ["O", 0.4297, 0.9207, 0.5231], ["Al", 0.7931, 0.5293, 0.5177], ["O", 0.4482, 0.0275, 0.2973], ["O", 0.8146, 0.3798, 0.5008]]}, "structure_after_r2scan": {"lattice_angstrom": [[11.141, -0.393, -0.329], [-0.393, 12.155, 0.094], [-0.329, 0.094, 12.48]], "sites_fractional": [["O", 0.5874, 0.3027, 0.8809], ["O", 0.8183, 0.4154, 0.8439], ["O", 0.531, 0.8921, 0.7765], ["O", 0.6293, 0.5144, 0.4953], ["O", 0.767, 0.3284, 0.063], ["O", 0.7935, 0.0093, 0.2548], ["O", 0.2653, 0.3793, 0.8606], ["Nb", 0.1016, 0.1951, 0.6087], ["O", 0.6724, 0.5221, 0.936], ["O", 0.2106, 0.3126, 0.632], ["O", 0.3402, 0.5059, 0.6855], ["O", 0.5993, 0.5652, 0.2785], ["O", 0.1832, 0.1643, 0.8125], ["O", 0.6205, 0.9658, 0.4018], ["Al", 0.2265, 0.4146, 0.7292], ["O", 0.2477, 0.5364, 0.0499], ["Al", 0.456, 0.5965, 0.7652], ["Al", 0.6298, 0.4517, 0.6202], ["O", 0.9726, 0.8167, 0.9114], ["Nb", 0.024, 0.0721, 0.1057], ["O", 0.8484, 0.8877, 0.4438], ["Al", 0.5159, 0.504, 0.3911], ["Nb", 0.3689, 0.2605, 0.3968], ["Al", 0.3533, 0.0435, 0.6014], ["Al", 0.7085, 0.3846, 0.9459], ["O", 0.138, 0.12, 0.2092], ["Al", 0.7788, 0.9975, 0.3965], ["O", 0.9735, 0.1887, 0.6934], ["O", 0.4334, 0.907, 0.0731], ["Al", 0.0313, 0.8278, 0.0446], ["Al", 0.0756, 0.6184, 0.4314], ["Al", 0.7339, 0.5353, 0.794], ["O", 0.648, 0.8753, 0.115], ["O", 0.3285, 0.9369, 0.706], ["Nb", 0.4721, 0.9072, 0.3841], ["O", 0.8005, 0.637, 0.413], ["Al", 0.7356, 0.0592, 0.9072], ["O", 0.3853, 0.5551, 0.4583], ["O", 0.6003, 0.3099, 0.645], ["O", 0.9318, 0.9147, 0.1112], ["Al", 0.4442, 0.993, 0.8221], ["O", 0.05, 0.9948, 0.7915], ["Al", 0.0565, 0.5774, 0.6399], ["O", 0.7979, 0.1293, 0.4477], ["O", 0.3636, 0.2221, 0.246], ["Al", 0.5432, 0.5914, 0.967], ["O", 0.7192, 0.1416, 0.7865], ["O", 0.0312, 0.7438, 0.3921], ["O", 0.7684, 0.2504, 0.2631], ["Al", 0.1856, 0.2641, 0.9202], ["Al", 0.4374, 0.1052, 0.2061], ["O", 0.3736, 0.1451, 0.4976], ["Al", 0.9128, 0.9361, 0.8415], ["Al", 0.5113, 0.8014, 0.1424], ["O", 0.0301, 0.2901, 0.8809], ["O", 0.3062, 0.9895, 0.89], ["O", 0.0378, 0.6814, 0.7229], ["O", 0.4521, 0.1111, 0.7202], ["Al", 0.455, 0.8395, 0.6579], ["O", 0.125, 0.1504, 0.0105], ["O", 0.2698, 0.3133, 0.0428], ["Al", 0.7522, 0.1314, 0.1746], ["Al", 0.4844, 0.5431, 0.1728], ["O", 0.4777, 0.7963, 0.2814], ["O", 0.8551, 0.8495, 0.7312], ["O", 0.1513, 0.9272, 0.0601], ["O", 0.025, 0.5314, 0.9182], ["Al", 0.2728, 0.4943, 0.3576], ["Al", 0.7498, 0.6187, 0.279], ["O", 0.1777, 0.6151, 0.5522], ["O", 0.2504, 0.3538, 0.4044], ["O", 0.9143, 0.1675, 0.1379], ["O", 0.9706, 0.3389, 0.3047], ["O", 0.7468, 0.9184, 0.876], ["Nb", 0.6818, 0.801, 0.7746], ["O", 0.9054, 0.071, 0.9071], ["Al", 0.9342, 0.7382, 0.7903], ["O", 0.1432, 0.5541, 0.3316], ["Al", 0.2973, 0.9694, 0.028], ["O", 0.5817, 0.0963, 0.1714], ["O", 0.0738, 0.4576, 0.7239], ["Nb", 0.8705, 0.2649, 0.4074], ["O", 0.4064, 0.5549, 0.8921], ["O", 0.8027, 0.7592, 0.2501], ["O", 0.7926, 0.6703, 0.8078], ["Nb", 0.0874, 0.5534, 0.0546], ["O", 0.5803, 0.5207, 0.7295], ["Al", 0.0159, 0.1442, 0.8273], ["O", 0.7812, 0.505, 0.6528], ["O", 0.5147, 0.6678, 0.0919], ["Al", 0.3284, 0.599, 0.5777], ["O", 0.7324, 0.0674, 0.0464], ["Al", 0.5816, 0.0012, 0.0571], ["O", 0.0258, 0.2198, 0.4767], ["O", 0.4032, 0.6998, 0.6625], ["O", 0.9685, 0.55, 0.5211], ["O", 0.5016, 0.3528, 0.4086], ["O", 0.6164, 0.7961, 0.6377], ["O", 0.5554, 0.0473, 0.9206], ["O", 0.4835, 0.4648, 0.0581], ["Al", 0.9781, 0.4161, 0.8346], ["Al", 0.3406, 0.4454, 0.9802], ["Al", 0.884, 0.7685, 0.3908], ["Al", 0.7941, 0.8862, 0.1782], ["O", 0.3887, 0.4944, 0.2699], ["Al", 0.2041, 0.0185, 0.7736], ["O", 0.3403, 0.0947, 0.092], ["O", 0.1976, 0.0694, 0.6244], ["Nb", 0.5854, 0.217, 0.7609], ["O", 0.8169, 0.5119, 0.2154], ["O", 0.0533, 0.695, 0.0921], ["O", 0.5692, 0.6942, 0.8503], ["Nb", 0.8693, 0.3766, 0.1834], ["Al", 0.2459, 0.1991, 0.1281], ["O", 0.0121, 0.4247, 0.1134], ["O", 0.4195, 0.9162, 0.5324], ["Al", 0.8074, 0.5253, 0.5106], ["O", 0.3951, 0.0107, 0.3067], ["O", 0.808, 0.38, 0.4696]]}, "run_times": ["r²SCAN and HSE06 on the channel's crystal in our DFT code (8 atoms): 8 s on 16 vCPUs (Intel Xeon).", "melt and quench of the insulator on the channel with PET-MAD, 10 runs (288 atoms): 848 to 2,480 s each on 16 vCPUs (AMD EPYC, Intel Xeon).", "r²SCAN relaxation of the stack in our DFT code, 10 runs (384 atoms): 169 to 578 s each on 16 vCPUs (Intel Xeon).", "melt, quench and vibrations of the glass with PET-MAD, on its energy's gradient, 6 runs (119 atoms): 3,544 to 3,651 s each on 4 vCPUs (AMD EPYC).", "r²SCAN relaxation of the glass in our DFT code, 6 runs (119 atoms): 102 to 471 s each on 16 vCPUs (AMD EPYC, Intel Xeon).", "levels of the glass in our DFT code, once with HSE06 and twice with dielectric-dependent PBE0, 6 runs (119 atoms): 171 to 263 s each on 16 vCPUs (AMD EPYC)."]}